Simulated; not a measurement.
{"formula": "SrFeF5", "space_group": "Immm", "property": "refractive index and optical absorption", "method": {"name": "r²SCAN+U by independent particles, moved to HSE06's gap, without excitons, local fields, phonons or spin–orbit coupling", "program": "dft", "known_error": "We have no test on magnets, and in our tests on 54 other crystals with direct gaps over 1.2 eV, it missed the refractive index measured below the gap by 3% on average."}, "notes": ["In a magnet one shift for all transitions is crude, and those within an ion's own shell, which colour many such crystals, are missing.", "The onsets share the error of HSE06's gap. In our tests on 44 magnetic insulators of 3d metals, HSE06 missed the measured gap, mostly an edge of absorption, by 0.7 eV on average, and was usually too wide.", "The remaining notes are on the crystal's structure and ground state.", "In our tests on five chlorides and bromides, the gap in r²SCAN with a U was up to 1.5 eV too narrow. We have tested no fluoride, whose gap may be several eV too narrow.", "r²SCAN+U can choose the wrong magnetic order, or give one to a crystal that really has none."], "values": {"refractive_index_at_long_wavelengths": 1.46, "electronic_permittivity": 2.12, "refractive_index_at_589_nm": 1.47, "refractive_index_at_589_nm_by_polarisation": {"along a": 1.47, "along b": 1.45, "along c": 1.49}, "birefringence_at_long_wavelengths": 0.036, "birefringence_at_589_nm": 0.04, "abbe_number": 48, "onset_of_direct_absorption_at_1_per_μm_eV": 5.83, "onset_above_band_gap_eV": 0.83, "onset_of_direct_absorption_at_10_per_μm_eV": 6.27, "direct_absorption_at_589_nm_per_μm": 0, "efficiency_of_an_ideal_solar_cell_0.5_μm_thick_by_direct_absorption_percent": 0.0}, "structure": {"cell": {"a": 3.977, "b": 6.771, "c": 8.512}, "sites": [["Sr", "2a", 0, 0, 0], ["Fe", "2c", 0.5, 0.5, 0], ["F", "2d", 0.5, 0, 0.5], ["F", "4h", 0, 0.2882, 0.5], ["F", "4i", 0, 0, 0.2782]], "relaxed_in": "r²SCAN+U (U = 2.5 eV on Fe)", "starting_structure": "a calculated one from the Open Quantum Materials Database"}, "ground_state": {"method": "r²SCAN+U", "program": "dft", "energy_above_hull_meV_per_atom": 45, "magnetic_order": "antiferromagnetic"}, "notes_on_the_results": {"notes": ["Every transition is moved up by 1.32 eV, which makes the least direct gap 5.01 eV, as in HSE06. That is also its band gap, to within 0.02 eV.", "The transition across r²SCAN+U's least direct gap is forbidden or nearly so: its Kane energy 2|p|²/m is under 0.01 eV. The first transition at that point whose mean Kane energy is 1 eV or more lies 1.65 eV higher.", "Direct absorption that is under 1 per μm, but can still matter in a thick piece, begins at the least direct gap of 5.01 eV.", "Some polarisation reaches 1 per μm at 5.79 eV, and at 5.90 eV all of them do, a spread of 0.10 eV. By axis, it is first reached at 5.83 eV along a, 5.79 eV along b and 5.90 eV along c.", "Up to 12 eV, the mean ε₂, smoothed by 0.1 eV, has peaks of 1.9 at 6.7 eV, 0.96 at 7.9 eV and 1.4 at 8.9 eV.", "The remaining notes are on the crystal's structure and ground state.", "The crystal's relaxation began in space group C2/m with 7 atoms in the primitive cell, and ended within 0.03 Å of the higher symmetry of space group Immm.", "The crystal lies 45 meV per atom above another structure of this formula, a measured one (COD 1525539) in space group P2_1/c."]}, "run_times": {"this_property": ["HSE06 single point with band energies (14 atoms, 36 k-points, bands at 8 k-points, spin-polarised): 21 s on 16 vCPUs (AMD EPYC).", "r²SCAN+U single point with independent-particle optics (14 atoms, 225 k-points, 129 bands, k·p interpolation between the k-points, spin-polarised): 4.7 min on 16 vCPUs (Intel Xeon).", "r²SCAN+U single point with independent-particle optics (14 atoms, 225 k-points, 1 k-point for the optics, 47 empty bands, spin-polarised): 61 s on 16 vCPUs (Intel Xeon).", "Together these used 97 vCPU-minutes."]}}